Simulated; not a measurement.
{"formula": "AgCu2TaSe4", "space_group": "P-42m", "property": "point defect", "of": {"defect": "Ag vacancy"}, "method": {"name": "HSE06 supercell at one k-point, with the atoms held where r²SCAN+rVV10 left them after a search in PBEsol, and corrected for its size", "program": "VASP 6.6.1, with our DFT code for the band gap and the permittivities, and pydefect 0.10.1 for the correction"}, "notes": ["Charges from +1 to −1 were calculated, in a supercell of 48 atoms whose images lie 10.0 Å apart. There, at one mean-value k-point, away from Γ, VASP relaxed five defect structures with PBEsol, and then, with r²SCAN+rVV10, the best at each charge that the defect held. A relaxation stops, often at its first step in the second functional, once it is predicted to gain under 4 meV more in the first or 8 meV in the second, and that gain is counted. One that runs out of steps may have up to 50 meV left. The size correction (after Kumagai and Oba) uses a static permittivity of 6.1 to 6.7 by axis.", "The remaining notes are on the crystal's structure and ground state.", "r²SCAN+rVV10 puts Cu's and Ag's filled d levels too high, so such a compound's gap is typically 0.6 to 1.1 eV too narrow, and can close."], "caution": "Some of these results are doubtful; see the notes after them.", "structure": {"cell": {"a": 5.651, "c": 6.056}, "sites": [["Ag", "1a", 0, 0, 0], ["Cu", "2f", 0.5, 0, 0.5], ["Ta", "1c", 0, 0, 0.5], ["Se", "4n", 0.2555, 0.2555, 0.2748]], "relaxed_in": "r²SCAN+rVV10", "starting_structure": "a calculated one, made by putting other elements into a structure from the Materials Project or the Crystallography Open Database and relaxing it with the learned potential PET-OMat"}, "values": {"host_band_gap_eV": 2.31, "stable_charges": [0, -1], "transition_levels": [{"charges": "0/-1", "above_valence_band_eV": null, "below_conduction_band_eV": null}]}, "ground_state": {"method": "r²SCAN+rVV10", "program": "our DFT code", "energy_above_hull_meV_per_atom": 0, "magnetic_order": "none"}, "notes_on_the_results": {"notes": ["VASP then ran HSE06 on two of the defect's structures and on the perfect cell, with the atoms held. Those are the states that were stable in r²SCAN or might become so, and the hybrid hasn't tested any other charge. The valence-band top is the perfect cell's highest level, moved by r²SCAN's step from its k-point to the true top, and the gap of 2.3 eV is HSE06's by our DFT code. These values leave out spin–orbit coupling, which narrows the ground state's gap by 0.03 eV.", "A carrier is widely spread in the hybrid. In so small a cell its exchange with itself and the size correction then make its level too deep, so that isn't settled. In our tests such acceptors came out 0.15 to 0.35 eV deeper than measured.", "As the Fermi level rises through the gap, the defect's charge goes from 0 to −1. (0/−1) isn't settled, and came out 0.27 eV above the valence-band top and 2.04 eV below the conduction-band bottom. No positive state was found to be stable in the gap.", "Counting from the valence-band top, the study from r²SCAN+rVV10's energies, in the same gap, has (0/−1) not settled.", "At a charge of −1, its 4 nearest Se (at first 2.63 Å away) move about 0.15 Å inwards, and its 2 nearest Ta (at first 3.03 Å away) move by under 0.05 Å on average. At a charge of 0, with one unpaired electron, its 4 nearest Se (at first 2.63 Å away) move about 0.05 Å inwards, and its 2 nearest Ta (at first 3.03 Å away) move by under 0.05 Å on average.", "At a charge of 0 a carrier has a wide orbital, which in so small a cell gains up to 0.11 eV too much by exchange with itself, so it may be bound that much less."], "on_the_method": {"known_error": "This sort of defect wasn't checked systematically, but donors' levels deeper than 0.1 eV were 0.3 eV from measured ones on average, and anion vacancies' 0.5 eV."}}, "run_times": {"this_property": ["Our DFT code, r²SCAN single point, 2 runs (8 atoms): 6 s (48 k-points) and 15 s (192 k-points) on 4 vCPUs (AMD EPYC).", "Our DFT code, r²SCAN single point with band energies, 2 runs (8 atoms, 48 k-points): 6 s (bands at 13 k-points) and 16 s (bands at 41 k-points) on 4 vCPUs (AMD EPYC).", "Our DFT code, HSE06 single point with band energies (8 atoms, 54 k-points, bands at 8 k-points): 92 s on 16 vCPUs (Intel Xeon).", "Our DFT code, r²SCAN single point with band energies (8 atoms, 5×5×5 k-mesh, bands at 4 k-points): 7 s on 4 vCPUs (AMD EPYC).", "Our DFT code, r²SCAN DFPT Γ-point phonons, permittivity and Born charges with their ground state (8 atoms, 5×5×5 k-mesh, further k-points of its own for the field's response): 52 s on 16 vCPUs (Intel Xeon).", "pydefect, finite-size charge corrections, 6 runs: 2 to 3 s each on 4 vCPUs, summing to 13 s.", "Its runs, timed or not, include those on the perfect crystal, and the semilocal search for the defect's structures."]}}